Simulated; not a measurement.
{"formula": "FrAuCl4", "space_group": "C2/c", "property": "Mössbauer parameters", "of": {"nucleus": "197Au"}, "method": {"name": "r²SCAN+rVV10", "program": "dft", "known_error": "Those of linear gold(I) were 11 to 38% too small, and those of square-planar gold(III) up to 1.9 mm/s off, most of all where the measured one is near zero."}, "notes": ["Spin–orbit coupling is left out, which can move the gradients at and beside Au. In our tests it moved some heavy elements' by next to nothing, and Bi's in Bi₂Se₃ by over half.", "Where the asymmetry is near 1, the signs and Vzz's axis say little.", "The remaining notes are on the crystal's structure and ground state.", "Nearly all the compounds of Fr from which the hull is built are copies of like elements' compounds, so a missing competing phase is likelier than usual.", "In our tests on compounds of Rh, Ir, Pd, Pt or Au with oxygen or a halogen, the gap in r²SCAN+rVV10 was typically 30 to 50% narrower than HSE06's, which may itself be too wide."], "caution": "The crystal's structure or ground state is in some doubt; see the notes after the results.", "structure": {"cell": {"a": 13.452, "b": 6.272, "c": 9.427, "beta": 110.29}, "sites": [["Fr", "4e", 0, 0.1601, 0.25], ["Au", "4c", 0.25, 0.25, 0], ["Cl", "8f", 0.0764, 0.3452, 0.9461], ["Cl", "8f", 0.2237, 0.0441, 0.6301]], "relaxed_in": "r²SCAN+rVV10", "starting_structure": "a guess, made by putting other elements into another crystal's structure, with its cell estimated from like compounds, by learned potentials and a fit to DFT's volumes"}, "values": {"sites": {"Au": {"isomer_shift_mm_per_s": null, "quadrupole_splitting_mm_per_s": 0.45, "Vzz_1e21_V_per_m2": 3.8, "asymmetry": 0.87, "Vzz_axis": "at 87° to its shortest bond (to Cl)"}}}, "ground_state": {"method": "r²SCAN+rVV10", "program": "dft", "energy_above_hull_meV_per_atom": 0, "magnetic_order": "none"}, "notes_on_the_results": {"notes": ["The parameters are for atoms at rest. Velocities are for the γ ray of 77.3 keV. The splitting has the sign of eQVzz, for the ground level's tabulated quadrupole moment Q of +547 mb (Stone, IAEA, INDC(NDS)-0833, 2021).", "At Au the isomer shift comes out as +0.71 mm/s.", "By Löwdin's projections in the DFT code, Au's d orbitals hold 9.23 electrons, and dxy + dx²−y² − (dxz + dyz)/2 − dz² is −0.58, with z along the axis of Vzz. These counts move charge from anions to cations, so they compare only between sites with like neighbours, and to about 0.03 electron. A positive imbalance makes Vzz more positive, but uneven p orbitals, which aren't counted, often outweigh it.", "The isomer shift is against a source in Pt, from the density at the nucleus by a straight line that is fitted to the measured shifts of 12 sites. It misses those by nearly a fifth of their range, so the shift isn't given as a value.", "The remaining notes are on the crystal's structure and ground state.", "The crystal's relaxation moved far from the starting structure."]}, "run_times": {"this_property": ["r²SCAN+rVV10 single point with electric field gradients (12 atoms, 120 k-points): 40 s on 4 vCPUs (Intel Xeon).", "r²SCAN+rVV10 single point (12 atoms, 120 k-points): 24 s on 16 vCPUs (Intel Xeon).", "Together these used 9.1 vCPU-minutes."]}}